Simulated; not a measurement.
{"formula": "MoNi6Al", "space_group": "P4/mmm", "property": "relaxed structure and formation energy", "method": {"name": "r²SCAN", "program": "dft", "known_error": "On alloys and other crystals with few anions or none in our tests, it missed measured formation enthalpies by 0.05 eV per atom and volumes by 1.5% on average. Its competing phases and elements may have used any of our builds. Put on one zero, their energies agreed within 0.13 meV per atom in nine of ten, but about one magnetic run in fifty ended in another state."}, "notes": ["A learned potential took the relaxation's first steps, and DFT finished it. No distortion of lower symmetry was looked for, except any that an order of spins or orbitals brings, so the crystal may be unstable against one.", "The hull is built from a list of measured and predicted phases of these elements, in the same method. Most of those were relaxed by a learned potential and then loosely by DFT, which in a few left the potential's cell as it was.", "In our tests the cohesive energies of 22 transition metals missed by 0.4 eV per atom on average, and a compound carries its elements' errors in proportion.", "The states at the Fermi level are averaged over about 0.1 eV.", "A label such as Ni1 counts that element's sites, in the structure's order.", "The formation energy is relative to bcc Mo, ferromagnetic fcc Ni and fcc Al.", "Our list of phases has no other structure of this formula, so none was compared."], "values": {"formation_energy_eV_per_atom": -0.216, "energy_above_hull_meV_per_atom": 24, "cohesive_energy_eV_per_atom": 4.86, "band_gap_eV": 0.0, "states_at_fermi_level_per_eV_per_atom": 0.81, "unenhanced_sommerfeld_coefficient_mJ_per_K2_per_mol_of_atoms": 1.9, "density_g_per_cm3": 8.75, "volume_Å3_per_atom": 11.27, "magnetic_order": "none", "dimensions_of_bonding": 3, "is_polar": false, "nearest_neighbours_Å": {"Ni–Al": 2.51, "Ni–Ni": 2.51, "Mo–Ni": 2.52}, "neighbours": {"Mo": "12 Ni at 2.52 Å [cuboctahedron]", "Ni1": "8 Ni at 2.52 Å and 4 Mo at 2.52 Å [cuboctahedron]", "Ni2": "8 Ni at 2.51 Å and 4 Al at 2.52 Å [cuboctahedron]", "Ni3": "8 Ni (2 at 2.51 and 6 at 2.52 Å), 2 Al at 2.51 Å and 2 Mo at 2.52 Å [cuboctahedron]", "Al": "12 Ni (8 at 2.51 and 4 at 2.52 Å) [cuboctahedron]"}, "shortest_distances_of_other_pairs_Å": {"Mo–Al": 3.55, "Mo–Mo": 3.56, "Al–Al": 3.56}, "lowest_mixture_of_other_formulas": [{"formula": "MoNi9Al2", "space_group": "P4/mmm", "share_of_atoms": 0.75, "formation_energy_eV_per_atom": -0.302, "structure_is_from": "Alexandria"}, {"formula": "MoNi3", "space_group": "Pmmn", "share_of_atoms": 0.25, "formation_energy_eV_per_atom": -0.054, "structure_is_from": "the Materials Project"}], "energy_above_that_mixture_meV_per_atom": 24}, "structure": {"cell": {"a": 3.561, "c": 7.109}, "sites": [["Mo", "1a", 0, 0, 0], ["Ni", "1c", 0.5, 0.5, 0], ["Ni", "1d", 0.5, 0.5, 0.5], ["Ni", "4i", 0, 0.5, 0.2502], ["Al", "1b", 0, 0, 0.5]], "relaxed_in": "r²SCAN", "before_relaxation": {"source": "a calculated one from the Alexandria database", "space_group": "P4/mmm", "cell": {"a": 3.607, "c": 7.163}, "sites": [["Mo", "1a", 0, 0, 0], ["Ni", "1c", 0.5, 0.5, 0], ["Ni", "1d", 0.5, 0.5, 0.5], ["Ni", "4i", 0, 0.5, 0.2501], ["Al", "1b", 0, 0, 0.5]]}}, "notes_on_the_results": {"notes": ["The relaxed crystal is itself among the listed phases, one from Alexandria.", "No lower state came from starting with parallel or opposed spins."]}, "run_times": {"relaxation_and_ground_state": ["The learned potential PET-OMat, first guess at the structure, which DFT may not use (8 atoms): 69 s on 4 vCPUs (AMD EPYC).", "r²SCAN single point, 12 runs: from 8 s (8 atoms, 384 k-points, light settings) to 32 s (16 atoms, 196 k-points, spin-polarised, light settings) on 4 vCPUs (AMD EPYC), summing to 3.2 min.", "r²SCAN single point (16 atoms, 250 k-points, spin-polarised, light settings): 14 s on 16 vCPUs (AMD EPYC).", "r²SCAN relaxation (8 atoms, 432 k-points, 6 steps): 17 s on 4 vCPUs (AMD EPYC).", "r²SCAN single point with band energies (8 atoms, 486 k-points, bands at 234 k-points): 23 s on 4 vCPUs (AMD EPYC).", "Together these used 24 vCPU-minutes."]}}